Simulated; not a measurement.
{"formula": "Ba2CaPd3O6", "space_group": "Fmmm", "property": "point defect", "of": {"defect": "N on O's site", "site": ["O", "16m", 0, 0.1175, 0.1947]}, "method": {"name": "r²SCAN supercell at one k-point, searched from several starting structures in PBEsol, corrected for its size, and set against HSE06's band edges", "program": "VASP 6.6.1, with our DFT code for the band edges and the permittivity, our DFT code for the search for higher spins, and pydefect 0.10.1 for the correction", "known_error": "Twenty-four acceptors' levels were 0.26 eV from measured ones on average, and mostly too deep; formation energies were 0.5 eV off for Schottky and Frenkel pairs, nearly all in halides, and a like calculation of neutral oxygen vacancies was 0.8 eV off."}, "notes": ["Charges from +1 to −1 were calculated, in a supercell of 96 atoms whose images lie 11.5 Å apart. There, at one mean-value k-point, away from Γ, VASP relaxed nine defect structures with PBEsol, and then, with r²SCAN, the best at each charge that the defect held. A relaxation stops, often at its first step in the second functional, once it is predicted to gain under 4 meV more in the first or 8 meV in the second, and that gain is counted. One that runs out of steps may have up to 50 meV left. The size correction (after Kumagai and Oba) uses a static permittivity of 12 to 67 by axis. Of two sites it is on the one that is lowest at a charge of −1, by 0.10 eV in PBEsol. Its other charges were started only there, and on another site its levels may differ.", "N₂ and O₂ are taken as no richer than at 1000 K and 1 bar, and all else is at 0 K.", "Only the nearest neighbours are listed, so longer bonds may be left out. In such a compound of Pd, HSE06's gap may be too wide as well as too narrow, and the levels' depths err with it. The edges' error also passes into the formation energies of charged states, and of those with a shallow or localised carrier.", "The remaining notes are on the crystal's structure and ground state.", "In our tests on compounds of Rh, Ir, Pd, Pt or Au with oxygen or a halogen, the gap in r²SCAN was typically 30 to 50% narrower than HSE06's, which may itself be too wide."], "caution": "Some of these results are doubtful; see the notes after them.", "structure": {"cell": {"a": 8.768, "b": 11.472, "c": 15.015}, "sites": [["Ba", "8f", 0.25, 0.25, 0.25], ["Ba", "8h", 0, 0.2319, 0], ["Ca", "8i", 0, 0, 0.3291], ["Pd", "8g", 0.3257, 0, 0], ["Pd", "16n", 0.1584, 0, 0.1516], ["O", "16m", 0, 0.1175, 0.1947], ["O", "32p", 0.1875, 0.1171, 0.3986]], "relaxed_in": "r²SCAN", "starting_structure": "a measured one from the Crystallography Open Database"}, "values": {"host_band_gap_eV": 3.06, "stable_charges": null, "transition_levels": [{"charges": "+1/0", "above_valence_band_eV": null, "below_conduction_band_eV": null}, {"charges": "0/-1", "above_valence_band_eV": null, "below_conduction_band_eV": null}], "formation_energy_with_fermi_level_at_valence_band_top_eV": {"+1": null, "0": 3.01, "-1": 4.47}, "formation_energy_with_fermi_level_in_mid_gap_eV": 2.94, "growth_for_these_energies": {"favours_the_defect": "most", "chemical_potentials_from_elements_at_0_K_eV": {"N": -1.03, "O": -1.51}, "in_equilibrium_with": ["N₂ gas at 1000 K and 1 bar", "elemental Pd", "solid Ba₃CaPdO₆ (structure by analogy)", "solid CaO from the Materials Project"]}, "unpaired_electrons": {"+1": null, "0": 1, "-1": 0}, "capture_of_a_carrier": {"charge_before": 0, "captures": "electron", "zero_phonon_line_eV": 1.59, "relaxation_energy_eV": 0.52, "mean_phonon_energy_meV": 47, "huang_rhys_factor": 11.1, "classical_barrier_to_nonradiative_capture_eV": 0.55, "emission_peak_if_radiative_eV": 1.07, "emission_width_at_300_K_eV": 0.44}}, "ground_state": {"method": "r²SCAN", "program": "our DFT code", "energy_above_hull_meV_per_atom": 0, "magnetic_order": "none"}, "notes_on_the_results": {"notes": ["Aligned by the mean electrostatic potential, HSE06's valence-band top lies 0.81 eV below r²SCAN's, and its conduction-band bottom 0.57 eV above r²SCAN's, whose gap is 1.68 eV with the supercell's settings. Unless it is said below, a deep level stays put while those edges move, so its depth changes by that edge's shift.", "At a charge of −1, it has 2 Pd at 2.00 Å, 1 Ca at 2.50 Å and 2 Ba at 2.78 Å, where O had 2 Pd at 2.04 Å, 1 Ca at 2.43 Å and 2 Ba at 2.79 Å. At a charge of 0, with one unpaired electron and 50% of the atoms' spin on one N, it has 2 Pd at 1.94 Å, 1 Ca at 2.54 Å and 2 Ba at 2.91 Å, where O had 2 Pd at 2.04 Å, 1 Ca at 2.43 Å and 2 Ba at 2.79 Å. At a charge of +1, it has 2 Pd at 1.94 Å, 1 Ca at 2.52 Å and 2 Ba at 2.90 Å, where O had 2 Pd at 2.04 Å, 1 Ca at 2.43 Å and 2 Ba at 2.79 Å.", "Where a closed shell's last filled and first empty orbitals lay close in energy and were at least partly localised, our DFT code relaxed it in r²SCAN both without spin and as a triplet. For the charge of +1, where they lay 0.04 eV apart, the triplet puts a hole into the valence band, and so isn't counted as a state of the defect; its total energy is 0.14 eV lower than the closed shell's. With the true, wider gap the defect might hold such a triplet, so the spin at +1 is unsure in r²SCAN. No state with opposed spins and no net moment was sought.", "At a charge of 0 the defect can capture an electron from the conduction-band bottom, which frees 1.59 eV. The atoms then move, by 3.3 amu^½ Å in mass-weighted distance, and give 0.52 eV to phonons, so the emission peaks at 1.07 eV. Of that relaxation, 0.23 eV is the correction for the cell's size, mostly for the ions' polarisation beyond it. The motion and its forces are only those within the cell. By the forces that set off that motion, the phonons' mean energy is 47 meV, and so the Huang–Rhys factor is 11. That makes the band 0.37 eV wide at half its height in the cold, and 0.44 eV at 300 K. The two states' parabolas cross 0.55 eV up, which is the classical barrier to capture without light. Any error in HSE06's gap passes into these energies. Stiff modes rule the phonons' mean energy, so the Huang–Rhys factor is a lower bound. The electron is taken from its band's edge, though by this method it first traps itself in this crystal, by 0.82 eV, which would lower the zero-phonon line by as much. In our tests in GaN, this method's emission peaks were 0.15 to 0.9 eV too low.", "This method gives each carrier all of its band edge's move from r²SCAN to HSE06, or none of it, though a carrier may really take a part. Carriers that several atoms near the defect share are given none, which may leave the calculated state too low at a charge of +1 and 0. So the energy at a charge of +1 turns on that, and isn't settled. That leaves the list of stable charges and the level (+1/0) unsettled.", "With two or more holes, this defect may have a lower structure than the search found, since the atoms around it can then bond or move in more ways than were tried. So the values that this is likeliest to change aren't given, and the others are for the structures that were found."]}, "run_times": {"this_property": ["Our DFT code, r²SCAN single point (24 atoms, 32 k-points): 20 s on 4 vCPUs (Intel Xeon).", "Our DFT code, HSE06 single point with band energies (24 atoms, 32 k-points, bands at 5 k-points): 2.7 min on 16 vCPUs (AMD EPYC).", "Our DFT code, r²SCAN single point with band energies (24 atoms, 63 k-points, bands at 4 k-points): 27 s on 4 vCPUs (Intel Xeon).", "Our DFT code, r²SCAN DFPT Γ-point phonons, permittivity and Born charges with their ground state (24 atoms, 45 k-points, further k-points of its own for the field's response): 1.9 min on 16 vCPUs (AMD EPYC).", "Our DFT code, r²SCAN DFPT Γ-point phonons with their ground state (24 atoms, 189 k-points): 3.7 min on 16 vCPUs (AMD EPYC).", "pydefect, finite-size charge corrections, 17 runs: 2 to 4 s each on 4 vCPUs, summing to 40 s.", "Our DFT code, r²SCAN relaxation of a supercell's atoms, to compare its spins, 2 runs (96 atoms, 1 k-point): 1.8 min (3 steps) and 15 min (spin-polarised, 4 steps) on 4 vCPUs.", "Its runs, timed or not, include those on the perfect crystal, and any on an element, but not those behind its hull of competing phases."]}}